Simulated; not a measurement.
{"formula": "Y4CoSe2S", "space_group": "P2/m", "property": "magnetic moments under pressure", "method": {"name": "r²SCAN, from cells of slightly less and more volume with the shape and atoms relaxed, at 0 K", "program": "dft", "known_error": "In our tests of r²SCAN on three strongly magnetic metals, the net moment's fall with pressure was within 12% of the measured one in two of them, but three times too small in YFe₂, and in 29 crystals whose d ln m/d ln V was 1 or more, another meta-GGA found no magnetic order in half, and typically differed by a factor of two in the rest."}, "notes": ["The remaining notes are on the crystal's structure and ground state.", "r²SCAN can give a metal moments that are too large, or that the real one lacks, and can choose the wrong order."], "caution": "The crystal's structure or ground state is in some doubt; see the notes after the results.", "structure": {"cell": {"a": 7.038, "b": 3.898, "c": 7.123, "beta": 107.66}, "sites": [["Y", "2m", 0.2382, 0, 0.7762], ["Y", "2n", 0.2369, 0.5, 0.2312], ["Co", "1a", 0, 0, 0], ["Se", "1f", 0, 0.5, 0.5], ["Se", "1g", 0.5, 0, 0.5], ["S", "1e", 0.5, 0.5, 0]], "relaxed_in": "r²SCAN", "starting_structure": "a calculated one from the Alexandria database"}, "values": {"log_moment_slope_with_log_volume": 1.05, "hydrostatic_bulk_modulus_GPa": 73.5}, "ground_state": {"method": "r²SCAN", "program": "dft", "energy_above_hull_meV_per_atom": 55, "magnetic_order": "antiferromagnetic"}, "notes_on_the_results": {"notes": ["With 2% less and more volume (steps of 0.02 in ln V), and the shape and atoms relaxed, in the same magnetic order, the pressure changes by +1.53 and −1.41 GPa, which is a bulk modulus of 73.5 GPa. Each 1% of volume changes a by 0.34%, b by 0.36% and c by 0.33%, and the angles too.", "The integral of the spin density's size, which is 0.42 μB per atom, changes by −2.15% when squeezed and by +2.05% when stretched, so d ln m/d ln V is 1.05.", "The remaining notes are on the crystal's structure and ground state.", "Against the structure on which the magnetic orders were first compared, the lowest one's relaxation strains the crystal by up to 1.8% and shifts atoms by up to 0.13 Å."]}, "run_times": {"this_property": ["r²SCAN relaxation in a fixed cell, 7 runs (16 atoms, 264 k-points, spin-polarised): from 33 s (1 step) to 1.9 min (4 steps) on 16 vCPUs, summing to 8.5 min."]}}